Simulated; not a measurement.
{"formula": "C5H9NO6S", "space_group": "P-1", "property": "effective masses", "method": {"name": "r²SCAN+rVV10 without spin–orbit coupling or phonons, as the bare bands' conductivity masses, averaged over each edge's carriers at 300 K", "program": "The DFT code and BoltzTraP2 26.3.1"}, "notes": ["A carrier's mass is the harmonic mean over directions.", "The distance to the next band is the least at one k-point, among the states within 0.1 eV of the edge.", "A density-of-states mass gives the effective density of states at 300 K, and can lie under the conductivity mass where a band isn't parabolic.", "Coordinates of k are in the reciprocal axes of the conventional cell.", "The remaining notes are on the crystal's structure and ground state.", "In a crystal of molecules, the gap in r²SCAN+rVV10 was typically 35 to 45% narrower than by G₀W₀ in our tests."], "values": {"electron_mass_mₑ": 6.9, "electron_masses_by_direction_mₑ": {"at 8° from a": 3.1, "at 6° from [111]": 11, "at 4° from [01−1]": 42}, "electron_density_of_states_mass_mₑ": 6.2, "effective_density_of_conduction_states_at_300_K_per_cm3": 3.9e+20, "conduction_bottom_at": "zone-boundary point k = (0, 0.5, 0)", "distance_to_the_next_conduction_band_eV": 0.28, "hole_mass_mₑ": 9.7, "hole_masses_by_direction_mₑ": {"at 8° from a": 4.4, "at 18° from [101]": 19, "at 14° from the normal to the ac plane": 36}, "hole_density_of_states_mass_mₑ": 6.8, "effective_density_of_valence_states_at_300_K_per_cm3": 4.5e+20, "valence_top_at": "zone-boundary point k = (−0.5, 0.5, 0.5)", "distance_to_the_next_valence_band_eV": 0.03}, "structure": {"cell": {"a": 5.619, "b": 8.603, "c": 9.622, "alpha": 111.12, "beta": 102.12, "gamma": 98.88}, "sites": [["C", "2i", 0.083, 0.199, 0.1036], ["C", "2i", 0.1448, 0.7972, 0.8302], ["C", "2i", 0.2911, 0.1764, 0.5742], ["C", "2i", 0.4124, 0.2207, 0.7446], ["C", "2i", 0.3903, 0.608, 0.1714], ["H", "2i", 0.1244, 0.2679, 0.4392], ["H", "2i", 0.242, 0.595, 0.384], ["H", "2i", 0.2611, 0.2259, 0.8007], ["H", "2i", 0.311, 0.587, 0.0504], ["H", "2i", 0.3506, 0.9446, 0.3039], ["H", "2i", 0.3773, 0.9649, 0.7118], ["H", "2i", 0.4354, 0.2089, 0.1531], ["H", "2i", 0.3981, 0.8922, 0.126], ["H", "2i", 0.4782, 0.5041, 0.1738], ["O", "2i", 0.0585, 0.1735, 0.9678], ["O", "2i", 0.119, 0.7875, 0.6949], ["O", "2i", 0.2428, 0.3094, 0.5486], ["O", "2i", 0.2421, 0.03, 0.476], ["O", "2i", 0.2936, 0.219, 0.2055], ["O", "2i", 0.3498, 0.8113, 0.9229], ["N", "2i", 0.4816, 0.9226, 0.2429], ["S", "2i", 0.1232, 0.5993, 0.249]], "relaxed_in": "r²SCAN+rVV10", "starting_structure": "a measured one from the Crystallography Open Database"}, "ground_state": {"method": "r²SCAN+rVV10", "program": "dft", "energy_above_hull_meV_per_atom": 127, "magnetic_order": "none"}, "notes_on_the_results": {"notes": ["The remaining notes are on the crystal's structure and ground state.", "Its volume ends 7% smaller than in the measured structure from which it began. The calculation leaves out thermal and zero-point expansion."], "on_the_method": {"known_error": "We have no test on crystals of molecules or on bands as narrow as its electrons' and holes', whose masses depend strongly on the functional, and whose real carriers often hop as small polarons."}}, "run_times": {"this_property": ["r²SCAN+rVV10 single point with band energies, 4 runs (44 atoms, 36 k-points): from 16 s (bands at 82 k-points) to 33 s (bands at 320 k-points) on 16 vCPUs (AMD EPYC), summing to 1.7 min.", "BoltzTraP2, band interpolation and Boltzmann transport (44 atoms, 6 bands, 344 irreducible k-points): 4 s on 4 vCPUs (AMD EPYC).", "Together these used 28 vCPU-minutes."]}}